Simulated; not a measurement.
{"formula": "Ca2Rh6B", "space_group": "Fm-3m", "property": "orbital make-up of the electronic states", "method": {"name": "r²SCAN, with Löwdin's projections of the states", "program": "our DFT code", "known_error": "In our tests on 61 crystals, our DFT code and VASP agreed within 0.05 eV on a centre and 1 point on a share nine times in ten, but another choice of orbitals often changes a share by 10 to 60% of itself, and typically moves a centre by 0.1 eV, or by 0.3 for an early metal's d and 0.7 for a metal's p."}, "notes": ["Our DFT code projects the states on free atoms' orbitals, made orthogonal by Löwdin's method, and our own script averages over energy, so counts and shares are approximate.", "A shell's centre is the mean energy of the middle 80% of its filled states, over all its element's atoms, and its marks are the means around their 10% and 90% points. Its count includes its share of the bonds, so a formally empty shell has one too.", "Energies are from the Fermi level, and states are counted down to −12 eV, or −17 for B 2p. A shell may have gaps between its marks, so its centre is a mean and needn't be a level. Weight in a distant band can pull a mark far out, and the centre too.", "Densities of states are of both spins, and are converged to about 5%, except beside narrow peaks and in dips. Those at the Fermi level are averaged over about 0.1 eV, so beside a steep edge they take in its tail.", "The rest of the states lies in shells that aren't named, such as most elements' outer s, or in no orbital, as between the atoms. Most metals' empty p shells aren't projected on, so their neighbours' counts and shares take in part of that weight.", "The empty d shell of Ca is projected on for the shares, and not for the counts.", "The d shell of Ca is wide enough to take in part of the neighbours' states, so its weight at the Fermi level can be too high."], "structure": {"cell": {"a": 8.137}, "sites": [["Ca", "8c", 0.25, 0.25, 0.25], ["Rh", "24e", 0.2588, 0, 0], ["B", "4a", 0, 0, 0]], "relaxed_in": "r²SCAN", "starting_structure": "a calculated one from the Alexandria database"}, "values": {"filled_shells": {"Rh 4d": {"electrons_per_atom": 8.4, "centre_eV": -2.25, "lower_mark_eV": -4.2, "upper_mark_eV": -0.7}, "B 2p": {"electrons_per_atom": 2.4, "centre_eV": -4.46, "lower_mark_eV": -5.6, "upper_mark_eV": -1.6}}, "states_at_the_fermi_level_per_eV_per_atom": 0.64, "mean_states_per_eV_per_atom_in_ranges_from_the_fermi_level": {"−1.5 to 0 eV": 1.35, "−0.3 to 0 eV": 0.65, "0 to 0.3 eV": 0.73, "0 to 1.5 eV": 0.5}, "shares_at_the_fermi_level_percent": {"Rh 4d": 77, "Ca 3d": 7, "B 2p": 4, "the rest": 12}, "states_at_the_fermi_level_per_eV_per_atom_of_its_element": {"Ca 3d": 0.19, "Rh 4d": 0.74, "B 2p": 0.24}}, "ground_state": {"method": "r²SCAN", "program": "our DFT code", "energy_above_hull_meV_per_atom": 87, "magnetic_order": "none"}, "notes_on_the_results": {"notes": ["Within 1.5 eV of the Fermi level the density of states, per eV and atom and averaged over about 0.1 eV, is highest (2.83) at −0.90 eV. It stays above half of that from −1.08 to −0.68 eV. Within 1.5 eV of the Fermi level it is lowest (0.077) at the upper end of that range."]}, "run_times": {"this_property": ["Our DFT code, r²SCAN single point with density of states, 2 runs (9 atoms, 8×8×8 k-mesh, 14×14×14 k-mesh for the density of states): 24 to 26 s each on 4 vCPUs (Intel Xeon).", "Of these, the runs added for the analysis of the shells (methods run: r²SCAN) used 1.7 vCPU-minutes.", "Of these, the runs added for the analysis of the Fermi level (methods run: r²SCAN) used 96 vCPU-seconds.", "A calculation may also rest on runs that weren't added for it."]}}